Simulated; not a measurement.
{"formula": "NbCrSi", "space_group": "Pnma", "property": "magnetic ordering temperature, exchange couplings and magnons", "method": {"name": "r²SCAN linear response, with a classical Monte Carlo", "program": "The DFT code and UppASD 6.0.2"}, "notes": ["The spins are turned slightly, with all the electrons free to relax, and the energy is mapped on E = −Σ J e·e over pairs of unit vectors, so a positive J favours parallel spins.", "The Curie–Weiss temperature is much rougher than an ordering temperature, and can have the wrong sign where couplings compete.", "A coupling's neighbours are the number of such pairs that an atom of its first site has, on average.", "The remaining notes are on the crystal's structure and ground state.", "r²SCAN can give a metal moments that are too large, or that the real one lacks, and can choose the wrong order."], "caution": "Some of these results are doubtful; see the notes after them.", "values": {"neel_temperature_K": 1300, "mean_field_temperature_K": 1870, "curie_weiss_temperature_K": -829, "model_keeps_the_order": true, "magnon_bandwidth_meV": 492, "fastest_magnon_speed_km_per_s": 120, "mean_spins_with_what_they_induce_μB": {"Cr": 2.28}, "chief_couplings": [{"pair": "Cr–Cr", "distance_Å": 2.66, "neighbours": 2, "spins": "opposed", "J_meV": -134.3}, {"pair": "Cr–Cr", "distance_Å": 3.68, "neighbours": 2, "spins": "parallel", "J_meV": 23.7}, {"pair": "Cr–Cr", "distance_Å": 4.32, "neighbours": 2, "spins": "parallel", "J_meV": 15.2}, {"pair": "Cr–Cr", "distance_Å": 4.46, "neighbours": 4, "spins": "opposed", "J_meV": -18.7}, {"pair": "Cr–Cr", "distance_Å": 5.0, "neighbours": 2, "spins": "opposed", "J_meV": -10.0}, {"pair": "Cr–Cr", "distance_Å": 5.68, "neighbours": 4, "spins": "parallel", "J_meV": 10.2}]}, "structure": {"cell": {"a": 6.297, "b": 3.679, "c": 7.601}, "sites": [["Nb", "4c", 0.0348, 0.25, 0.1732], ["Cr", "4c", 0.1368, 0.25, 0.555], ["Si", "4c", 0.2583, 0.25, 0.8638]], "relaxed_in": "r²SCAN", "starting_structure": "a calculated one from the Open Quantum Materials Database"}, "ground_state": {"method": "r²SCAN", "program": "dft", "energy_above_hull_meV_per_atom": 0, "magnetic_order": "antiferromagnetic"}, "notes_on_the_results": {"notes": ["The state that began with all its spins parallel has moments of quite other sizes, and lies 168 meV per spin above this order in r²SCAN, which is far less than in the model. So its spins don't follow the model, and none of these values can be relied on.", "In this calculation it is a metal. The moment on Nb (0.24 μB) counts as induced, and not as a spin. Induced moments are by Hirshfeld's partitioning.", "All of one atom's couplings add up to: Cr +483 meV. In such a sum each counts as positive where it favours this order. The model fades them out between 12 and 24 Å, and each sum is of the faded ones, though the chief couplings are given whole. In the model, parallel spins lie 348 meV per spin above this order, with the structure held.", "In the model this order is stable against every small turn, so no spiral, canting or other order lies lower.", "The magnons are from linear spin-wave theory without anisotropy. The higher magnons would be broadened by the electrons' spin flips.", "The response is on a k-mesh of 500 points, with a smearing of 0.1 eV.", "A metal's distant couplings converge slowly. In our test on 142 metals of up to 16 atoms, by the force theorem, a k-mesh 1.5 times as fine, with the couplings faded out by 36 Å, changed the mean-field temperature by a median 1%. It changed those stiffnesses and magnon speeds that we would give as values by a median 3%, and one in ten by over 14%, and it reversed the order's stability against small turns in 9 of the metals."]}, "run_times": {"this_property": ["r²SCAN single point (12 atoms, 90 k-points, spin-polarised, light settings): 24 s on 4 vCPUs (Intel Xeon).", "r²SCAN single point with exchange couplings (12 atoms, 500 k-points, spin-polarised): 7.9 min on 16 vCPUs (Intel Xeon).", "UppASD, classical Heisenberg Monte Carlo temperature scan with the model's ground state and spin waves (4 spins and 2,600 couplings per cell, supercells of some thousands of spins): 4.4 min on 4 vCPUs (AMD EPYC).", "Together these used 2.4 vCPU-hours."]}}